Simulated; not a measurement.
{"formula": "C12H6N2O4Pb", "space_group": "Pmn2_1", "property": "orbital make-up of the electronic states", "method": {"name": "r²SCAN+rVV10, with Löwdin's projections of the states", "program": "our DFT code", "known_error": "In our tests on 61 crystals, our DFT code and VASP agreed within 0.05 eV on a centre and 1 point on a share nine times in ten, but another choice of orbitals often changes a share by 10 to 60% of itself, and typically moves a centre by 0.1 eV, or by 0.3 for an early metal's d and 0.7 for a metal's p."}, "notes": ["Our DFT code projects the states on free atoms' orbitals, made orthogonal by Löwdin's method, and our own script averages over energy, so counts and shares are approximate.", "A shell's centre is the mean energy of the middle 80% of its filled states, over all its element's atoms, and its marks are the means around their 10% and 90% points. Its count includes its share of the bonds, so a formally empty shell has one too.", "Energies are from the valence-band top, and states are counted down to −12 eV, or −17 for Pb 6s. A shell may have gaps between its marks, so its centre is a mean and needn't be a level. Weight in a distant band can pull a mark far out, and the centre too.", "The shares of the highest filled and the lowest empty state are means over any states that are degenerate with them. Those within 0.3 eV can differ, since a flatter band nearby can outweigh that state.", "The rest of the states lies in shells that aren't named, such as most elements' outer s, or in no orbital, as between the atoms.", "These states are calculated without spin–orbit coupling, which would split Pb 6p.", "The remaining notes are on the crystal's structure and ground state.", "The gap in r²SCAN+rVV10 is typically 20 to 30% too narrow, by our tests."], "caution": "Some of these results are doubtful; see the notes after them.", "structure": {"cell": {"a": 14.695, "b": 3.862, "c": 9.051}, "sites": [["Pb", "2a", 0, 0.3403, -0.0239], ["C", "4b", 0.0501, 0.1659, 0.3469], ["C", "4b", 0.0999, 1.03, 0.4644], ["C", "4b", 0.164, 0.6849, 0.8513], ["C", "4b", 0.181, 0.3622, 0.2344], ["C", "4b", 0.1933, 0.0681, 0.4646], ["C", "4b", 0.2358, 0.2419, 0.3492], ["O", "4b", 0.1196, 0.805, 0.9626], ["O", "4b", 0.1298, 0.501, 0.7532], ["N", "4b", 0.0912, 0.3227, 0.2318], ["H", "4b", 0.0676, 0.9009, 0.5565], ["H", "4b", 0.2108, 0.5017, 0.1426], ["H", "4b", 0.2332, -0.0284, 0.5559]], "relaxed_in": "r²SCAN+rVV10", "starting_structure": "a measured one from the Crystallography Open Database"}, "values": {"filled_shells": {"Pb 6s": {"electrons_per_atom": 1.9, "centre_eV": -5.33, "lower_mark_eV": -8.2, "upper_mark_eV": -0.4}, "Pb 6p": {"electrons_per_atom": 0.9, "centre_eV": -3.2, "lower_mark_eV": -7.3, "upper_mark_eV": -1.2}, "C 2p": {"electrons_per_atom": 2.5, "centre_eV": -5.23, "lower_mark_eV": -9.7, "upper_mark_eV": -1.5}, "O 2p": {"electrons_per_atom": 4.7, "centre_eV": -3.04, "lower_mark_eV": -6.8, "upper_mark_eV": -0.7}, "N 2p": {"electrons_per_atom": 3.5, "centre_eV": -4.08, "lower_mark_eV": -9.3, "upper_mark_eV": -1.1}, "H 1s": {"electrons_per_atom": 0.7, "centre_eV": -6.14, "lower_mark_eV": -10.3, "upper_mark_eV": -3.2}}, "shares_within_0.3_eV_of_the_valence_band_top_percent": {"O 2p": 50, "Pb 6s": 17, "C 2p": 13, "N 2p": 12, "Pb 6p": 2, "H 1s": 1, "the rest": 6}, "shares_within_0.3_eV_of_the_conduction_band_bottom_percent": {"C 2p": 71, "N 2p": 16, "O 2p": 9, "Pb 6p": 1, "the rest": 3}, "shares_of_the_highest_filled_state_percent": {"O 2p": 50, "Pb 6s": 17, "C 2p": 13, "N 2p": 12, "Pb 6p": 1, "H 1s": 1, "the rest": 6}, "shares_of_the_lowest_empty_state_percent": {"C 2p": 71, "N 2p": 15, "O 2p": 10, "Pb 6p": 1, "the rest": 3}}, "ground_state": {"method": "r²SCAN+rVV10", "program": "our DFT code", "energy_above_hull_meV_per_atom": 209, "magnetic_order": "none"}, "notes_on_the_results": {"notes": ["What a shell has below the lowest energy that is counted, as in the 2s bands of N, O and F, is left out, so its count can be short. That limit may run through a band here, so the marks and centres of H 1s may depend on it.", "The remaining notes are on the crystal's structure and ground state.", "The crystal's relaxation moved far from the starting structure.", "Its volume ends 12% smaller and its cell's c ends 11% shorter than in the measured structure from which it began, which is beyond the usual error."]}, "run_times": {"this_property": ["Our DFT code, r²SCAN+rVV10 single point with density of states (50 atoms, 63 k-points, 336-point k-mesh for the density of states): 2.3 min on 16 vCPUs (AMD EPYC)."]}}